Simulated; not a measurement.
{"fragment": "CHOH", "formula": "CH2O", "covered_by": "dmbd*, 2 in the cell, or 1.3 a nm²", "abbreviations": {"dmbd": "2,3-dimethylbutadiene, C6H10"}, "face": "Ru(0001)", "about": "Part of a network of reactions for the thermal atomic layer deposition of Ru on itself. The slab was cut from the crystal at rev-vdW-DF2's lattice (a = 2.711, c = 4.276 Å), and is 6.4 Å thick, with its lowest 50% of atoms held. In rev-vdW-DF2's tests of this slab with Cl, CO and an adatom, a finer k-mesh than the energies' moved an energy of adsorption by up to 0.01 eV (0.5%), a wider cell (where the site was the same) by 0.01 eV (0.6%), and more held layers by 0.07 eV (3.3%), where the percentages are of those energies' mean size.", "method": "Plane-wave PAW DFT in our DFT code. rev-vdW-DF2 made the structures and vibrations, from starts that learned potentials proposed, and r²SCAN+rVV10, optB88-vdW and RPBE are single points on those structures. optB88-vdW is close kin to rev-vdW-DF2, so their agreement shows little. RPBE has no dispersion, so it binds large fragments too weakly, to the slab and to each other. A star marks what is adsorbed. Energies are electronic, with no zero-point energy unless they say so. PET-MAD ran with D3 dispersion. The slab is Ru100, with its lowest 50 atoms held, in a cell of 1.59 nm² by 25 Å, with a dipole correction. Its k-mesh is 2×2 shifted for structures and 3×3 shifted for energies, which are extrapolated from a Gaussian smearing of 0.2 eV. Each energy had a search for lower electronic states. rev-vdW-DF2's also tested for a magnet, and the other methods have spin only where it found one. In a bond or a structure the slab's atoms are marked (s) and the layer's (l), and z is from the slab's highest atom under the layer alone. Atoms count as bonded within 1.22 times the sum of their covalent radii plus 0.1 Å, and hollows of different stacking aren't told apart. Wavenumbers are with the slab held still, so by the reduced mass the stretch of a bond to one of its atoms is too low, by up to about half where that atom is much the lighter. The layer is held still too, so the stretch of a heavy atom's bond to one of its light atoms can be several times too low. The layer's copies are spectators, and whatever the equation names is added to them. Every structure has that same count, which stay whole on the slab but are arranged anew, and its energy is taken against the layer alone, as its own search arranged it, which needn't be the lowest way. What is added can squeeze the spectators into the rest of a small cell, which can cost more than on a wide face at this coverage. Only a metal atom that is added, bare or in a complex, may bond to spectators, and not if one of its ligands is their like. Any other bond to one counts as another species, and so as another step. Whether such a layer would form, or last at a process's temperature, isn't tested here.", "the_layer_alone_in_rev-vdW-DF2": {"copies_by_their_bonds": {"C to 1 Ru (×2); C to 2 Ru; C to 3 Ru; H to 1 Ru (×2)": 1, "C to 1 Ru (×3); C to 3 Ru": 1}}, "known_errors": ["Against 9 binding energies of H, O and small molecules on Ru, Rh and Ir, derived from measurements, the mean absolute error was 0.33 eV (29% of the mean size) in rev-vdW-DF2, 0.49 (43%) in r²SCAN+rVV10, 0.33 (29%) in optB88-vdW and 0.29 (25%) in RPBE. In rev-vdW-DF2, all of them were too strong. RPBE's error is mostly that of NH₃ and two alkanes, which it binds too weakly or not at all. In rev-vdW-DF2, 7 differences between them of over 0.2 eV (0.61 on average) were 25% off, and 100% had the right sign. So rev-vdW-DF2 missed our pass mark (0.2 eV and 25%, with differences under 50% off and 85% right in sign). Trends between faces are barely tested. No measured case had a halogen, a precursor or a large ligand, or was on Mo or a compound.", "That check is of clean faces. Among spectators only two values were checked, water's binding among O on Ru and CO's barrier to burning among O on Rh (with 0.44 of a layer, against the measured 0.5), and the mean absolute error was 0.18 eV (20% of the mean size) in rev-vdW-DF2, 0.33 (37%) in r²SCAN+rVV10, 0.18 (21%) in optB88-vdW and 0.27 (30%) in RPBE. These are too few for a pass.", "A lower arrangement may exist. A fragment that is no step's reactant has seldom had such a start.", "Of 161 random states and tops on covered faces, a search twice as long from another seed found one lower by over 0.1 eV for 29 (18%), by 1.12 eV at most, and only a higher one for 25. It found one for 1 of the 2 that had none.", "In 14 random cases with no spin in the narrower cells, VASP's r²SCAN+rVV10 gave the saddles' heights over their two ends within 0.008 eV of this program's on average (1.0% of their mean size), and 0.04 eV at worst."], "search": "The learned potential PET-MAD relaxed 73 starts, and then 32 changes to the lowest. Some were set aside, as it broke up (2 starts). Another learned potential relaxed the lowest again. DFT relaxed 4 of the proposed structures.", "reaction": "CH4(g) + H2O(g) → CHOH* + 2 H2(g)", "its_energy_eV": {"covered": {"rev-vdW-DF2": 1.22, "r²SCAN+rVV10": 1.28, "optB88-vdW": 1.23, "RPBE": 2.08, "range": "0.86 eV, 59% of their mean size (0.06 eV without RPBE)", "signs": "agree"}, "clean": {"rev-vdW-DF2": 1.15, "r²SCAN+rVV10": 1.19, "optB88-vdW": 1.17, "RPBE": 1.98}}, "rise_from_the_clean_face_eV": {"rev-vdW-DF2": 0.08, "r²SCAN+rVV10": 0.08, "optB88-vdW": 0.06, "RPBE": 0.11, "range": "0.05 eV, of values near zero (0.02 eV without RPBE)", "signs": "agree"}, "in_rev-vdW-DF2": {"bonded": "C to 2 Ru; O to 1 Ru", "bonded_on_the_clean_face": "C to 2 Ru; O to 1 Ru", "bonds_to_the_slab_Å": {"C1–Ru(s)": [2.06, 2.07], "O3–Ru(s)": [2.22]}, "own_bonds_Å": {"C1–H2": 1.1, "C1–O3": 1.49, "O3–H4": 0.98}, "bader_charge_e": -0.45, "bader_charges_e": {"C1": -0.02, "H2": 0.04, "O3": -1.01, "H4": 0.54}, "work_function_eV": {"the_layer_alone": 4.05, "with_it": 3.92}, "wavenumbers_cm-1": "175 183 320 393 505 556 616 727 1090 1188 2920 3481", "to_the_nearest_spectators_Å": ["O3–H(l) 3.28", "O3–H(l) 3.73"], "structure_Å": "C1 0.00 0.00 1.49; H2 0.00 -0.68 2.36; O3 0.00 1.40 2.01; H4 0.90 1.58 2.34; Ru(s) -1.36 -0.29 -0.03; Ru(s) 1.39 -0.31 -0.02; Ru(s) 0.00 2.07 -0.11; H(l) -1.02 4.51 1.77; H(l) -3.61 2.05 2.68"}, "notes": ["Some of the clean face's values are from a cell of another width."], "doubts": ["Some of these results are doubtful; see the notes after them."], "notes_on_the_results": {"doubts": ["In rev-vdW-DF2 3 of 4 starts of CHOH* didn't stay as they were. The lowest of those became COH* + H*, 0.99 eV below the given state, which may be short-lived.", "In rev-vdW-DF2 1 of 4 starts of CHOH* on the clean face didn't stay as they were. The lowest of those became COH* + H*, 0.90 eV below the given state, which may be short-lived."]}, "run_times": ["a search for a fragment's layers with the learned potential PET-MAD (212 atoms): 4,407 s on 16 vCPUs (AMD EPYC).", "anneals by molecular dynamics, and relaxations with a learned potential, and not DFT (132 atoms): 113 s on one shared H100.", "relaxations with a learned potential, and not DFT, 2 runs (132 to 136 atoms): 1 to 2 s each on one shared H100.", "rev-vdW-DF2 relaxation of a slab in our DFT code, 8 runs (132 to 136 atoms): 158 to 696 s each on 16 vCPUs (AMD EPYC, Intel Xeon).", "a run of our DFT code that needed more memory (132 atoms): 815 s on 16 vCPUs (AMD EPYC).", "rev-vdW-DF2 single point on a slab in our DFT code, with a search for lower electronic states (132 atoms): 463 s on 32 vCPUs (AMD EPYC).", "a search for a fragment's poses with the learned potential PET-MAD (104 atoms): 357 s on 16 vCPUs (Intel Xeon).", "a search for a fragment's poses among spectators with the learned potential PET-MAD (136 atoms): 722 s on 16 vCPUs (Intel Xeon).", "r²SCAN+rVV10 single point on a slab in our DFT code, with a search for lower electronic states, 2 runs (132 to 136 atoms): 349 to 1,177 s each on 16 vCPUs (AMD EPYC, Intel Xeon).", "optB88-vdW single point on a slab in our DFT code, with a search for lower electronic states, 2 runs (132 to 136 atoms): 102 to 128 s each on 16 vCPUs (AMD EPYC).", "RPBE single point on a slab in our DFT code, with a search for lower electronic states, 2 runs (132 to 136 atoms): 103 to 156 s each on 16 vCPUs (AMD EPYC, Intel Xeon).", "rev-vdW-DF2 single point on a slab in our DFT code, with a search for lower electronic states, 2 runs (132 to 136 atoms): 83 to 1,674 s each on 16 vCPUs (AMD EPYC, Intel Xeon).", "rev-vdW-DF2 force constants of an adsorbate by finite differences in our DFT code (136 atoms): 1,130 s on 16 vCPUs (AMD EPYC)."]}